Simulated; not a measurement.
{"formula": "Y2ScAl2", "space_group": "Immm", "property": "electric field gradients and quadrupole couplings", "method": {"name": "r²SCAN", "program": "dft", "known_error": "These runs use the DFT code's usual PAW data, as the ground state did."}, "notes": ["The gradients are for atoms at rest. Vzz is the tensor's principal value of largest size. A coupling is the size of eQVzz/h, for the isotope's tabulated quadrupole moment Q (Stone, IAEA, INDC(NDS)-0833, 2021).", "The gradients are those of the magnetic state, whose order, uneven filling of the orbitals or slight distortion can give a site a gradient or an asymmetry that the structure's symmetry forbids. Where it makes a site's atoms differ, the largest is given. An NQR line leaves out the hyperfine field of that order, which would split it.", "The remaining notes are on the crystal's structure and ground state.", "r²SCAN can give a metal moments that are too large, or that the real one lacks, and can choose the wrong order."], "caution": "Some of these results are doubtful; see the notes after them.", "structure": {"cell": {"a": 4.489, "b": 6.317, "c": 8.937}, "sites": [["Y", "4i", 0, 0, 0.3012], ["Sc", "2b", 0, 0.5, 0.5], ["Al", "4g", 0, 0.2873, 0]], "relaxed_in": "r²SCAN", "starting_structure": "a calculated one from the Alexandria database"}, "values": {"sites": {"Y": {"Vzz_1e21_V_per_m2": 4.2, "asymmetry": 0.12}, "Sc": {"Vzz_1e21_V_per_m2": 5.68, "asymmetry": 0.54, "isotope": "45Sc", "quadrupole_coupling_size_MHz": 30.2, "highest_NQR_line_MHz": 6.28}, "Al": {"Vzz_1e21_V_per_m2": -1.45, "asymmetry": 0.16, "Vzz_axis": "along a", "isotope": "27Al", "quadrupole_coupling_size_MHz": 5.14, "highest_NQR_line_MHz": 1.53}}}, "ground_state": {"method": "r²SCAN", "program": "dft", "energy_above_hull_meV_per_atom": 31, "magnetic_order": "ferromagnetic"}, "notes_on_the_results": {"notes": ["By Löwdin's projections in the DFT code, Al's p orbital along the axis of Vzz holds 0.96 electrons, and the two across it 0.87 each on average. These counts move charge from anions to cations, so they compare only between sites with like neighbours, and to about 0.03 electron. In our tests an imbalance of under 0.2 electron followed the gradient poorly.", "At Y and Sc, a coarser mesh of k-points may change the gradient by up to a quarter, or by 0.04 × 10²¹ V/m² where it is small.", "The remaining notes are on the crystal's structure and ground state.", "Another structure of this formula, one from Alexandria in space group P4/mbm, lies 6 meV per atom below the crystal."]}, "run_times": {"this_property": ["r²SCAN single point with electric field gradients (5 atoms, 3,200 k-points, spin-polarised): 4.6 min on 4 vCPUs (Intel Xeon).", "r²SCAN single point with electric field gradients on a coarser k-mesh as a check (5 atoms, 1,600 k-points, spin-polarised): 2.8 min on 4 vCPUs (Intel Xeon).", "r²SCAN single point, 2 runs (5 atoms, 756 k-points, spin-polarised): 59 to 66 s each on 4 vCPUs.", "Together these used 38 vCPU-minutes."]}}